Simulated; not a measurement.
{"formula": "KAg2InCl6", "space_group": "R3", "property": "effective masses", "method": {"name": "r²SCAN+rVV10 without spin–orbit coupling or phonons, as the bare bands' conductivity masses, averaged over each edge's carriers at 300 K", "program": "The DFT code and BoltzTraP2 26.3.1", "known_error": "In our tests against HSE06 with spin–orbit coupling, r²SCAN's mean masses were 8% off for the electrons of 12 semiconductors and 13% off for the holes of nine, which were mostly too light."}, "notes": ["A carrier's mass is the harmonic mean over directions.", "The distance to the next band is the least at one k-point, among the states within 0.1 eV of the edge.", "Spin–orbit coupling on its heavy atoms can change the masses markedly.", "Coordinates of k are in the reciprocal axes of the conventional cell.", "The remaining notes are on the crystal's structure and ground state.", "r²SCAN+rVV10 puts Cu's and Ag's filled d levels too high, so such a compound's gap is typically 1 to 2 eV too narrow, and can close."], "values": {"electron_mass_mₑ": 0.45, "electron_masses_by_direction_mₑ": {"in the ab plane": 0.43, "along c": 0.5}, "electron_density_of_states_mass_mₑ": 0.43, "effective_density_of_conduction_states_at_300_K_per_cm3": 7.2e+18, "conduction_bottom_at": "Γ", "distance_to_the_next_conduction_band_eV": 1.74, "hole_mass_mₑ": 2.4, "hole_masses_by_direction_mₑ": {"in the ab plane": 2.8, "along c": 1.9}, "hole_density_of_states_mass_mₑ": 9.7, "effective_density_of_valence_states_at_300_K_per_cm3": 7.6e+20, "valence_top_at": "zone-boundary point k = (0, 0.5, 1)", "distance_to_the_next_valence_band_eV": 0.0}, "structure": {"cell": {"a": 6.871, "c": 18.81}, "sites": [["K", "3a", 0, 0, 0], ["Ag", "3a", 0, 0, 0.189], ["Ag", "3a", 0, 0, 0.7111], ["In", "3a", 0, 0, 0.5173], ["Cl", "9b", 0.0236, 0.3569, 0.1103], ["Cl", "9b", 0.0725, 0.7163, 0.2677]], "relaxed_in": "r²SCAN+rVV10", "starting_structure": "a calculated one from the Alexandria database"}, "ground_state": {"method": "r²SCAN+rVV10", "program": "dft", "energy_above_hull_meV_per_atom": 35, "magnetic_order": "none"}, "notes_on_the_results": {"notes": ["The valence band comes within 0.02 eV of its top at Γ too."]}, "run_times": {"this_property": ["r²SCAN+rVV10 single point with band energies (10 atoms, 50 k-points, bands at 40 k-points): 28 s on 4 vCPUs (Intel Xeon).", "r²SCAN+rVV10 single point with band energies, 4 runs (10 atoms, 50 k-points): from 12 s (bands at 261 k-points) to 30 s (bands at 320 k-points) on 16 vCPUs (Intel Xeon), summing to 84 s.", "BoltzTraP2, band interpolation and Boltzmann transport (10 atoms, 3 bands, 551 irreducible k-points): 7 s on 4 vCPUs (AMD EPYC).", "Together these used 25 vCPU-minutes."]}}